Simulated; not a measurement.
{"formula": "YMn7O12", "space_group": "Im-3", "property": "phonon spectrum", "method": {"name": "harmonic phonons by finite displacements in r²SCAN+U", "program": "Our DFT code for the forces and phonopy 4.13 for the interpolation, with our own scripts for the force constants and sums", "known_error": "In our tests of r²SCAN, 11 of 136 crystals with a measured structure had an imaginary mode, and in 7 crystals whose lowest mode was at 20i to 73i cm⁻¹, VASP's lay within 9 cm⁻¹ of it."}, "notes": ["The force constants are from frozen waves at 3 distinct wavevectors, on a superlattice that is at least 12 Å across.", "The electrons are smeared by 0.15 eV, which weakens any anomaly that comes from the Fermi surface.", "The zone's boundary is listed only where a wave doubles the cell.", "r²SCAN can invent an imaginary mode in a magnetic metal: in our test it gave a stable ferromagnet (hcp Co) a large one, in two programs.", "The k-points can move a metal's low modes far: in our tests a denser mesh raised one by half in one metal, and made a large imaginary one real in another.", "The dispersion's lines are in the reciprocal axes of the conventional cell, and run from Γ up to the wave that doubles the primitive cell. A point with * is interpolated, which is least sure for the lowest branches, and can make a real mode imaginary. A mode with * that lies below the lowest calculated one may be the interpolation's own error.", "A negative frequency is an imaginary one.", "The remaining notes are on the crystal's structure and ground state.", "r²SCAN+U can choose the wrong magnetic order, or give one to a crystal that really has none."], "caution": "Some of these results are doubtful; see the notes after them.", "structure": {"cell": {"a": 7.433}, "sites": [["Y", "2a", 0, 0, 0], ["Mn", "6b", 0, 0.5, 0.5], ["Mn", "8c", 0.25, 0.25, 0.25], ["O", "24g", 0, 0.1734, 0.3047]], "relaxed_in": "r²SCAN+U (U = 1.7 eV on Mn)", "starting_structure": "a calculated one from the Open Quantum Materials Database"}, "values": {"has_imaginary_modes": true, "most_imaginary_frequency_cm-1": -65, "most_imaginary_at": "H", "highest_frequency_cm-1": 587, "optical_frequencies_at_gamma_cm-1": [71, 71, 71, 72, 72, 72, 100, 100, 100, 165, 165, 165, 177, 177, 177, 212, 212, 230, 232, 232, 232, 241, 241, 241, 288, 288, 303, 303, 303, 311, 311, 311, 393, 393, 393, 427, 427, 427, 443, 466, 476, 476, 476, 496, 496, 496, 520, 528, 528, 528, 529, 529, 545, 545, 587, 587, 587], "frequencies_at_zone_boundary_cm-1": {"H": [-65, -65, -65, 96, 96, 96, 114, 114, 114, 155, 155, 155, 180, 180, 180, 198, 198, 198, 200, 200, 233, 274, 274, 274, 283, 283, 283, 294, 294, 298, 308, 308, 308, 341, 341, 341, 381, 381, 381, 384, 384, 453, 453, 453, 474, 515, 518, 518, 518, 531, 531, 531, 546, 546, 546, 556, 556, 557, 557, 557], "N": [43, 47, 57, 84, 84, 94, 120, 121, 130, 138, 144, 153, 159, 162, 189, 196, 222, 226, 236, 241, 247, 260, 266, 270, 278, 282, 288, 316, 323, 345, 354, 354, 357, 377, 381, 387, 389, 436, 437, 442, 444, 459, 459, 462, 470, 470, 479, 484, 499, 510, 510, 513, 536, 541, 549, 552, 557, 562, 564, 565]}, "dispersion_cm-1": {"(ζ, 0, 0)": {"ζ = 0": [0, 0, 0, 71, 71, 71, 72, 72, 72, 100, 100, 100, 165, 165, 165, 177, 177, 177, 212, 212, 230, 232, 232, 232, 241, 241, 241, 288, 288, 303, 303, 303, 311, 311, 311, 393, 393, 393, 427, 427, 427, 443, 466, 476, 476, 476, 496, 496, 496, 520, 528, 528, 528, 529, 529, 545, 545, 587, 587, 587], "ζ = 1/2*": [-67, -24, 81, 86, 95, 96, 99, 110, 118, 123, 143, 150, 166, 169, 175, 192, 198, 204, 204, 222, 250, 252, 253, 260, 265, 284, 292, 294, 305, 309, 319, 331, 346, 351, 358, 376, 392, 401, 407, 445, 446, 449, 457, 466, 477, 479, 487, 487, 499, 519, 524, 529, 532, 543, 547, 547, 554, 563, 569, 576], "ζ = 7/12*": [-68, -44, 85, 89, 98, 105, 107, 108, 120, 126, 141, 155, 167, 176, 182, 192, 201, 204, 206, 215, 247, 258, 260, 267, 271, 289, 291, 292, 307, 314, 323, 330, 341, 349, 353, 373, 388, 397, 401, 418, 445, 459, 464, 470, 471, 477, 492, 494, 502, 520, 521, 530, 536, 545, 547, 550, 554, 562, 564, 573], "ζ = 1": [-65, -65, -65, 96, 96, 96, 114, 114, 114, 155, 155, 155, 180, 180, 180, 198, 198, 198, 200, 200, 233, 274, 274, 274, 283, 283, 283, 294, 294, 298, 308, 308, 308, 341, 341, 341, 381, 381, 381, 384, 384, 453, 453, 453, 474, 515, 518, 518, 518, 531, 531, 531, 546, 546, 546, 556, 556, 557, 557, 557]}, "(ζ, ζ, 0)": {"ζ = 0": [0, 0, 0, 71, 71, 71, 72, 72, 72, 100, 100, 100, 165, 165, 165, 177, 177, 177, 212, 212, 230, 232, 232, 232, 241, 241, 241, 288, 288, 303, 303, 303, 311, 311, 311, 393, 393, 393, 427, 427, 427, 443, 466, 476, 476, 476, 496, 496, 496, 520, 528, 528, 528, 529, 529, 545, 545, 587, 587, 587], "ζ = 1/24*": [-2, 8, 19, 70, 72, 72, 73, 78, 80, 101, 102, 103, 164, 166, 168, 176, 179, 179, 212, 213, 228, 229, 230, 232, 242, 245, 245, 287, 288, 303, 304, 304, 310, 311, 312, 392, 392, 392, 426, 427, 427, 444, 466, 476, 476, 477, 497, 497, 497, 520, 528, 528, 528, 529, 529, 545, 545, 586, 586, 586], "ζ = 1/4*": [16, 49, 76, 76, 82, 85, 90, 99, 114, 123, 156, 162, 164, 165, 175, 194, 209, 210, 219, 234, 234, 236, 244, 251, 265, 274, 290, 299, 307, 316, 322, 330, 337, 340, 344, 382, 383, 383, 404, 414, 416, 453, 467, 471, 479, 481, 501, 503, 506, 516, 521, 523, 531, 533, 539, 549, 554, 572, 577, 579], "ζ = 1/2": [43, 47, 57, 84, 84, 94, 120, 121, 130, 138, 144, 153, 159, 162, 189, 196, 222, 226, 236, 241, 247, 260, 266, 270, 278, 282, 288, 316, 323, 345, 354, 354, 357, 377, 381, 387, 389, 436, 437, 442, 444, 459, 459, 462, 470, 470, 479, 484, 499, 510, 510, 513, 536, 541, 549, 552, 557, 562, 564, 565]}, "(ζ, ζ, ζ)": {"ζ = 0": [0, 0, 0, 71, 71, 71, 72, 72, 72, 100, 100, 100, 165, 165, 165, 177, 177, 177, 212, 212, 230, 232, 232, 232, 241, 241, 241, 288, 288, 303, 303, 303, 311, 311, 311, 393, 393, 393, 427, 427, 427, 443, 466, 476, 476, 476, 496, 496, 496, 520, 528, 528, 528, 529, 529, 545, 545, 587, 587, 587], "ζ = 1/2*": [77, 77, 77, 110, 110, 110, 126, 126, 144, 144, 144, 154, 154, 154, 217, 229, 229, 229, 250, 250, 250, 250, 280, 280, 318, 318, 318, 339, 339, 339, 365, 365, 379, 379, 379, 430, 430, 439, 439, 439, 447, 447, 447, 452, 472, 476, 476, 476, 495, 495, 495, 536, 546, 546, 546, 552, 552, 552, 556, 556], "ζ = 1": [-65, -65, -65, 96, 96, 96, 114, 114, 114, 155, 155, 155, 180, 180, 180, 198, 198, 198, 200, 200, 233, 274, 274, 274, 283, 283, 283, 294, 294, 298, 308, 308, 308, 341, 341, 341, 381, 381, 381, 384, 384, 453, 453, 453, 474, 515, 518, 518, 518, 531, 531, 531, 546, 546, 546, 556, 556, 557, 557, 557]}}, "density_of_states": {"bin_width_cm-1": 40, "percent_of_modes": [0, 4, 7, 8, 5, 7, 9, 6, 8, 8, 4, 8, 9, 11, 4], "percent_imaginary": 0.7}, "mean_frequency_cm-1": null, "zero_point_energy_meV_per_atom": null, "vibrational_entropy_J_per_K_mol_atoms": null, "isochoric_heat_capacity_J_per_K_mol_atoms": null}, "ground_state": {"method": "r²SCAN+U", "program": "our DFT code", "energy_above_hull_meV_per_atom": 48, "magnetic_order": "ferromagnetic", "kind_of_order_is_decided_in_this_method": false}, "notes_on_the_results": {"notes": ["The imaginary modes weren't calculated again with more k-points, although too few can make one where the bands are steep.", "There are imaginary modes at 1 of the 3 wavevectors that were calculated. The lowest calculated mode is 65i cm⁻¹ at H. It has 67% of its kinetic energy on Mn and 33% on O. Mn moves furthest. So the crystal, as calculated, would distort at 0 K, unless zero-point motion prevents it. Heat can make such a structure stable, which harmonic phonons can't show.", "The sums over the modes don't count as values, since they need every mode to be real. With every imaginary mode, which is 0.7% of all, taken as a real one of the same size, the sums over the zone give a mean frequency of 328 cm⁻¹, a zero-point energy of 61.0 meV per atom, and at 298 K an entropy of 20.5 and a heat capacity of 19.8 J/(K·mol of atoms).", "It's calculated as a metal, without LO–TO splitting, so if the real crystal has a gap, the top of each band of modes may be too low.", "The forces are those of its calculated ferromagnetic order at 0 K.", "The remaining notes are on the crystal's structure and ground state.", "The Mn ions lie on a symmetry axis and, by a rough count from the net moment, may have their d level partly filled, and no run started from a Jahn–Teller distortion that alternates from ion to ion. So r²SCAN+U could have missed a gap that needs such a distortion, or an order of the orbitals or charges.", "The crystal comes out as a metal with its U, which suits insulators: a U favours moments, and an order of charges or orbitals that would open a gap can be missed."]}, "run_times": {"this_property": ["Our DFT code, r²SCAN+U single point, 30 runs (spin-polarised): from 16 s (20 atoms, 8×8×8 k-mesh) to 8.0 min (40 atoms, 256 k-points) on 16 vCPUs, summing to 2.2 h.", "phonopy, phonon spectrum and thermal properties from given force constants (20 atoms): 2 s on 4 vCPUs (Intel Xeon).", "phonopy, phonon density of states from given force constants (20 atoms): 2 s on 4 vCPUs (Intel Xeon).", "phonopy, phonon dispersion from given force constants (20 atoms): 2 s on 4 vCPUs (Intel Xeon).", "Together these used 35 vCPU-hours."]}}